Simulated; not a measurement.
{"film": "amorphous In–Ga oxide (In:Ga = 1:2)", "defect": "one added H", "series": "Added H atoms in amorphous In–Ga oxide (In:Ga = 1:2), from site to site", "method": "Plane-wave PAW DFT in our DFT code, at the one k-point (¼, ¼, ¼) and at the film's own fixed lattice. r²SCAN found the structures, with the middle of a smooth cutoff at 330 eV in the searches and then at 540 eV. HSE06, DD-PBE0 and HISS are single points at those structures, at 510 eV. DD-PBE0 has 1/ε∞ = 0.284 of exact exchange, by the film's calculated ε∞, and HISS is a double range-separated hybrid. An even number of electrons was relaxed without spin, and then tested for a lower magnetic state in r²SCAN, but in the hybrids only at saddles with a narrow gap. \"HSE06, relaxed\" is no single point, but has each structure converged again in HSE06. At each charge DFT relaxed starting structures about the site, and for a full shell that stayed there a learned potential proposed more. The lowest form at the site was taken, which needn't be the lowest in the cell. Where hops were searched, it then settled, step by step, into any lower minimum that it reaches with its electrons kept, either over less than 0.2 eV or, if that minimum is no hop away, by a way no higher than its lowest hop. Values are for the settled form unless they say otherwise. H was searched throughout one sphere, of radius 3.5 Å about an O, so its forms lie at different places. At +1 it's a hydroxyl. At −1 it was searched as H⁻ on metal, and separately as a hydroxyl beside two electrons that metals trap within 4.2 Å of the H, and a level takes the lower of those in each method unless it says otherwise. That second search mostly began by drawing two metals together as the O between them made way. It had no learned potential, hops or settling, so how fast its form arises is unknown, and charge 0 wasn't started from it. A hop moves an O or H by over 1.5 Å to another site, or changes what an H is bonded to. It keeps any trapped electrons at every minimum and saddle on its way, and in r²SCAN has a barrier back of at least 0.15 eV. Its barrier is r²SCAN's highest saddle over the start, with no zero-point energy or correction for images. Where it has several, those within 0.1 eV of that one were tested too, and some lower ones, as where its prefactor is large. Its rate adds the waiting time over any of them that lengthens the wait by a quarter or more in some method. An untested one may still be the slowest. A rate is along that one way, and counts no time in any minimum but the start. A hop's end may fall further. A single hop may be undone, so these aren't the activation energies of diffusion. Climbing-image nudged elastic bands (NEBs) ran towards the likeliest neighbouring minima. A saddle was sought at each hump, and any that converged was relaxed down both sides, until saddles, or NEBs with no hump, joined the two ends, or a few rounds had run. The lowest hops found are given, with each sort of end in turn. Rates are from harmonic transition-state theory with quantum modes and no thermal expansion, times Skodje and Truhlar's tunnelling factor for a parabolic barrier. A prefactor is one saddle's rate divided by exp(−barrier/kT), so it includes the zero-point energy, which the barrier leaves out. Every method's rate has r²SCAN's prefactor, in which any other mode within 15 cm⁻¹ of zero counts as 15. The modes are the whole cell's, at the lower cutoff. Structures and charges are r²SCAN's. In, Ga and Zn count as bonded to O within 2.65, 2.35 and 2.5 Å, and to H within 2.45, 2.2 and 2.25. A bond to O is broken or made if it passes that by 0.15 Å on both sides. Coordinates are in Å from the O, the vacant site, the H or the middle of two H.", "film's_making": "The film is modelled by 8 cubic, periodic and stoichiometric cells of 180 atoms, with no surface and no hydrogen of their own. A learned potential cooled each from a melt, at 10 K/ps from 1,900 to 700 K, at no pressure. r²SCAN relaxed the cells to zero pressure, though a cube keeps a shear stress of about 1 GPa, and aged them: it put a vacancy (neutral, and +2) or a proton at each O, or a hydride beside each metal atom, relaxed, undid that and relaxed again, and kept any form that was over 0.04 eV lower with no O–O or metal–metal bond. A wider search can still find lower ones. A sputtered or ALD film isn't made so, and its structure may differ.", "known_errors": "At 34 sites r²SCAN's search was repeated with twice the effort and another seed. Of their 50 lowest barriers, 37 stayed within 0.05 eV. The rest moved by a median of 24%, and three several-fold, mostly as the defect began in another form. At the full cutoff and with opposite finite differences, 12 hops' r²SCAN prefactors moved by 0.08 of a decade (root mean square; 20%), but the harmonic approximation itself wasn't tested. Converged again in cells eight times as large, in r²SCAN at the lower cutoff, 61 barriers moved by 0.10 eV (root mean square; 12% of their mean), and most where the defect rearranges the film widely. Nine more had saddles whose filled level lay over r²SCAN's conduction edge or within 0.3 eV of it, and at least four of those ionised. Even with their electrons kept at the defect, the nine fell by 25% on average (17% in HSE06 at those structures), and two by over 75%. At the same structures, 31 r²SCAN barriers differed in VASP by 0.05 eV (root mean square; 6%). Against the RPA at the same structures, 36 barriers of defects with H were on average 12% lower in r²SCAN, and 7 to 8% in HSE06 and DD-PBE0, while HISS's scattered by 12%. For 24 of bare vacancies, the root mean square difference was 5% in HSE06 and DD-PBE0, 10% in r²SCAN and 14% in HISS. ", "lab_check": "We found no measurement of single hops in a film, or of H⁻'s, so only H⁺'s long-range diffusion was tested. For H⁺ in crystalline In₂O₃, HSE06's diffusivity at 450 °C was 6 times the measured one, within our bar of 30 times, but its activation energy was 44% (0.21 eV) too high, which misses our bar of 25%. In amorphous InGaZnO₄, HSE06's diffusivity (a geometric mean of eight cells) was off from four measured ones by a factor of 12 (from the logarithms' root mean square), within the bar of 30, being about 12 times too low at 100 °C and 19 times too high at 400. Its activation energy was 54% (0.44 eV) over the slope through those four, which misses the bar of 25%, and the other methods' were 46 to 68% over. The search was widened after the first comparison, in which HSE06 had a factor of 14 and 61%. The four are from one study, by way of a later paper's figure, of films rich in H whose ratio we took to be 1:1:1, and don't lie on one line: deuterium's slope up to 200 °C is 0.89 eV, and H's from 300 °C is 1.29. In crystalline ZnO, where we set no bar as measured slopes disagree, HSE06's diffusivity at 300 °C was about 85 times two measured ones, which traps may lower. Models of films' anneals and transistors' drift that were built on like calculations have missed their tests against measurements.", "cell": {"atoms": "In24 Ga48 O108", "side_Å": 12.97, "film's_density_g/cm³": 5.82}, "site": "cell 3, site 99, an O that was chosen at random, apart from its cell's others", "charges": [{"charge": "+1", "start": {"hydrogen_is": "a hydroxyl", "hydrogen": [{"nearest_O_Å": 0.971, "next_O_Å": 2.37, "between_those_O_Å": 3.12, "nearest_O's_metals": "Ga at 1.96 Å (5 O), In at 2.23 Å (6 O)", "Bader_charge_e": 0.59}]}, "search": "16 relaxations at neighbouring places, 30 NEBs and 36 saddles", "hops": [{"hop": "the proton moves to another O", "saddles_on_the_way": 1, "H_moves_Å": [1.66], "film's_change": {"furthest_move": "Ga by 0.76 Å", "move_over_0.5_Å": "1 Ga and 1 In", "bonds_broken": "1 In–O and 1 Ga–O", "bonds_made": "1 Ga–O"}, "saddle": {"its_unstable_mode_moves_most": "H", "hydrogen": [{"nearest_O_Å": 1.184, "next_O_Å": 1.31, "between_those_O_Å": 2.48, "nearest_O's_metals": "Ga at 1.89 Å (4 O), Ga at 1.92 Å (4 O)", "Bader_charge_e": 0.62}], "atoms_within_3.5_Å_of_the_moving_H_xyz": "H 0.00 0.00 0.00; O -0.29 -0.89 -0.73; O 0.26 1.17 0.53; Ga -0.98 0.35 -1.99; Ga 0.80 0.68 2.31; Ga 1.28 -1.88 -1.21; Ga 1.25 2.11 -0.88; O 0.64 -1.18 2.29; O 0.66 1.13 -2.35; O 2.57 -1.27 0.03; O -2.09 1.71 -1.42; O -0.95 1.16 2.93; O 2.86 1.77 -0.02", "imaginary_wavenumber_cm⁻¹": 885}, "end": {"hydrogen_is": "a hydroxyl", "hydrogen": [{"nearest_O_Å": 0.989, "next_O_Å": 1.97, "between_those_O_Å": 2.92, "nearest_O's_metals": "Ga at 1.94 Å (4 O), Ga at 1.95 Å (4 O)", "Bader_charge_e": 0.63}]}, "end_over_the_start_eV": {"r²SCAN": 0.17, "HSE06": 0.17, "DD-PBE0": 0.19, "HISS": 0.22, "HSE06, relaxed": 0.17}, "barrier_eV": {"r²SCAN": 0.59, "HSE06": 0.55, "DD-PBE0": 0.56, "HISS": 0.56, "HSE06, relaxed": 0.55}, "barrier's_range_across_methods": {"eV": 0.04, "percent_of_their_mean": 7}, "zero-point_change_eV": -0.1, "rates": {"100 °C": {"prefactor_THz": 180.0, "log10_of_the_rate_per_second": {"r²SCAN": 6.3, "HSE06": 6.8, "DD-PBE0": 6.7, "HISS": 6.6, "HSE06, relaxed": 6.9}, "range_in_decades": 0.5, "H's_rate_over_D's": 4.5}, "250 °C": {"prefactor_THz": 58.0, "log10_of_the_rate_per_second": {"r²SCAN": 8.1, "HSE06": 8.5, "DD-PBE0": 8.4, "HISS": 8.3, "HSE06, relaxed": 8.5}, "range_in_decades": 0.4, "H's_rate_over_D's": 2.9}, "400 °C": {"prefactor_THz": 32.0, "log10_of_the_rate_per_second": {"r²SCAN": 9.1, "HSE06": 9.4, "DD-PBE0": 9.3, "HISS": 9.3, "HSE06, relaxed": 9.4}, "range_in_decades": 0.3, "H's_rate_over_D's": 2.3}}}, {"hop": "the proton moves to another O", "saddles_on_the_way": 1, "H_moves_Å": [2.93], "film's_change": {"furthest_move": "Ga by 0.74 Å", "move_over_0.5_Å": "1 Ga and 2 O", "bonds_broken": "1 Ga–O", "bonds_made": "1 Ga–O"}, "saddle": {"its_unstable_mode_moves_most": "H", "hydrogen": [{"nearest_O_Å": 1.186, "next_O_Å": 1.24, "between_those_O_Å": 2.33, "nearest_O's_metals": "Ga at 1.86 Å (4 O), Ga at 1.98 Å (5 O), In at 2.21 Å (6 O)", "Bader_charge_e": 0.61}], "atoms_within_3.5_Å_of_the_moving_H_xyz": "H 0.00 0.00 0.00; O 0.91 -0.01 -0.76; O -1.22 0.13 0.16; Ga -0.70 0.61 -1.73; Ga -1.10 -0.94 1.88; Ga 1.83 -1.61 -0.98; Ga 0.07 2.16 1.59; O 0.87 -1.66 1.93; O -0.31 0.67 2.62; O 0.63 2.68 -0.14; In 2.04 1.77 -1.43; O 0.57 -2.95 -0.66; O -1.29 -0.58 -3.00; O -1.72 2.14 -1.95; O 0.55 1.29 -3.07; O 3.25 -1.10 0.16; O -1.33 -2.77 1.65", "imaginary_wavenumber_cm⁻¹": 926}, "end": {"hydrogen_is": "a hydroxyl", "hydrogen": [{"nearest_O_Å": 0.975, "next_O_Å": 2.1, "between_those_O_Å": 2.91, "nearest_O's_metals": "Ga at 1.90 Å (4 O), Ga at 2.03 Å (5 O), In at 2.31 Å (6 O)", "Bader_charge_e": 0.6}]}, "end_over_the_start_eV": {"r²SCAN": 0.53, "HSE06": 0.55, "DD-PBE0": 0.55, "HISS": 0.58, "HSE06, relaxed": 0.55}, "barrier_eV": {"r²SCAN": 1.05, "HSE06": 1.06, "DD-PBE0": 1.08, "HISS": 1.17, "HSE06, relaxed": 1.06}, "barrier's_range_across_methods": {"eV": 0.12, "percent_of_their_mean": 11}, "zero-point_change_eV": -0.13, "rates": {"100 °C": {"prefactor_THz": 870.0, "log10_of_the_rate_per_second": {"r²SCAN": 0.8, "HSE06": 0.6, "DD-PBE0": 0.3, "HISS": -0.8, "HSE06, relaxed": 0.6}, "range_in_decades": 1.6, "H's_rate_over_D's": 4.6}, "250 °C": {"prefactor_THz": 230.0, "log10_of_the_rate_per_second": {"r²SCAN": 4.3, "HSE06": 4.2, "DD-PBE0": 3.9, "HISS": 3.1, "HSE06, relaxed": 4.1}, "range_in_decades": 1.2, "H's_rate_over_D's": 3.0}, "400 °C": {"prefactor_THz": 120.0, "log10_of_the_rate_per_second": {"r²SCAN": 6.3, "HSE06": 6.2, "DD-PBE0": 6.0, "HISS": 5.3, "HSE06, relaxed": 6.1}, "range_in_decades": 0.9, "H's_rate_over_D's": 2.4}}}, {"hop": "the proton moves to another O", "saddles_on_the_way": 1, "H_moves_Å": [1.88], "film's_change": {"furthest_move": "Ga by 0.76 Å", "move_over_0.5_Å": "1 Ga", "bonds_broken": "1 Ga–O", "bonds_made": "1 Ga–O"}, "saddle": {"its_unstable_mode_moves_most": "H", "hydrogen": [{"nearest_O_Å": 1.218, "next_O_Å": 1.33, "between_those_O_Å": 2.5, "nearest_O's_metals": "Ga at 1.89 Å (5 O), Ga at 1.96 Å (5 O)", "Bader_charge_e": 0.62}], "atoms_within_3.5_Å_of_the_moving_H_xyz": "H 0.00 0.00 0.00; O 0.28 -0.85 0.82; O -0.11 1.21 -0.54; Ga 0.74 0.62 1.91; O -1.04 1.28 1.98; O -0.67 -1.31 -2.12; Ga -0.97 -2.14 1.62; Ga 0.98 1.95 -1.88; O 2.38 -1.23 -1.18; In -1.62 2.49 0.46; Ga 2.49 -1.67 0.67; O 2.57 -0.18 1.72; O -2.75 -1.39 0.86; Ga -1.12 0.23 -3.03; Ga 1.05 -1.95 -2.41; O -0.97 -3.19 0.06; O 2.66 1.73 -1.16", "imaginary_wavenumber_cm⁻¹": 1288}, "end": {"hydrogen_is": "a hydroxyl", "hydrogen": [{"nearest_O_Å": 0.983, "next_O_Å": 1.96, "between_those_O_Å": 2.94, "nearest_O's_metals": "Ga at 1.97 Å (5 O), Ga at 2.02 Å (5 O)", "Bader_charge_e": 0.61}]}, "end_over_the_start_eV": {"r²SCAN": -0.04, "HSE06": -0.03, "DD-PBE0": -0.02, "HISS": -0.01, "HSE06, relaxed": -0.02}, "barrier_eV": {"r²SCAN": 1.12, "HSE06": 1.18, "DD-PBE0": 1.22, "HISS": 1.32, "HSE06, relaxed": 1.17}, "barrier's_range_across_methods": {"eV": 0.2, "percent_of_their_mean": 16}, "zero-point_change_eV": -0.15, "rates": {"100 °C": {"prefactor_THz": 3700.0, "log10_of_the_rate_per_second": {"r²SCAN": 0.4, "HSE06": -0.3, "DD-PBE0": -0.9, "HISS": -2.2, "HSE06, relaxed": -0.2}, "range_in_decades": 2.7, "H's_rate_over_D's": 8.2}, "250 °C": {"prefactor_THz": 550.0, "log10_of_the_rate_per_second": {"r²SCAN": 3.9, "HSE06": 3.4, "DD-PBE0": 3.0, "HISS": 2.0, "HSE06, relaxed": 3.5}, "range_in_decades": 1.9, "H's_rate_over_D's": 3.7}, "400 °C": {"prefactor_THz": 230.0, "log10_of_the_rate_per_second": {"r²SCAN": 6.0, "HSE06": 5.6, "DD-PBE0": 5.3, "HISS": 4.5, "HSE06, relaxed": 5.6}, "range_in_decades": 1.5, "H's_rate_over_D's": 2.7}}}]}, {"charge": "−1", "start": {"hydrogen_is": "H on metal", "hydrogen": [{"nearest_O_Å": 2.439, "its_metals": "Ga at 1.63 Å (4 O), Ga at 1.95 Å (5 O)", "Bader_charge_e": -0.47}]}, "search": "22 relaxations at neighbouring places, 14 NEBs and 21 saddles", "ionising": "It can give electrons to the conduction band, as it becomes a hydroxyl. In r²SCAN the lowest such way found has its top 1.34 eV over the start. That is only an upper bound, and has no rate, since the band lies well over its true edge at this k-point.", "hops": [{"hop": "H moves among the metals", "saddles_on_the_way": 1, "H_moves_Å": [2.53], "film's_change": {"furthest_move": "O by 0.72 Å", "move_over_0.5_Å": "2 O and 1 In", "bonds_made": "1 In–O and 1 Ga–O"}, "saddle": {"its_unstable_mode_moves_most": "H", "hydrogen": [{"nearest_O_Å": 2.14, "its_metals": "Ga at 1.59 Å (4 O), Ga at 2.19 Å (4 O)", "Bader_charge_e": -0.46}], "atoms_within_3.5_Å_of_the_moving_H_xyz": "H 0.00 0.00 0.00; Ga -0.67 1.33 0.54; O -0.68 -2.03 0.03; Ga 2.11 0.15 -0.55; O 1.40 1.72 0.14; Ga -0.54 -1.42 -1.75; O -2.41 0.37 0.12; O 1.26 -0.64 -2.01; O -0.37 1.33 2.42; Ga -2.34 -1.41 0.60; O 2.53 -1.42 0.38; In 0.75 -2.45 1.44; O -1.09 3.03 -0.02; O -1.41 -0.33 -2.98; Ga -0.77 -0.20 3.39", "imaginary_wavenumber_cm⁻¹": 183}, "end": {"hydrogen_is": "H on metal", "hydrogen": [{"nearest_O_Å": 2.339, "its_metals": "Ga at 1.72 Å (4 O), In at 2.32 Å (6 O)", "Bader_charge_e": -0.51}]}, "end_over_the_start_eV": {"r²SCAN": 0.09, "HSE06": 0.1, "DD-PBE0": 0.11, "HISS": 0.17, "HSE06, relaxed": 0.1}, "barrier_eV": {"r²SCAN": 0.44, "HSE06": 0.44, "DD-PBE0": 0.44, "HISS": 0.46, "HSE06, relaxed": 0.44}, "barrier's_range_across_methods": {"eV": 0.03, "percent_of_their_mean": 6}, "zero-point_change_eV": -0.02, "rates": {"100 °C": {"prefactor_THz": 11.0, "log10_of_the_rate_per_second": {"r²SCAN": 7.1, "HSE06": 7.2, "DD-PBE0": 7.1, "HISS": 6.8, "HSE06, relaxed": 7.1}, "range_in_decades": 0.3, "H's_rate_over_D's": 1.1}, "250 °C": {"prefactor_THz": 11.0, "log10_of_the_rate_per_second": {"r²SCAN": 8.8, "HSE06": 8.8, "DD-PBE0": 8.8, "HISS": 8.6, "HSE06, relaxed": 8.8}, "range_in_decades": 0.2, "H's_rate_over_D's": 1.1}, "400 °C": {"prefactor_THz": 11.0, "log10_of_the_rate_per_second": {"r²SCAN": 9.8, "HSE06": 9.8, "DD-PBE0": 9.7, "HISS": 9.6, "HSE06, relaxed": 9.8}, "range_in_decades": 0.2, "H's_rate_over_D's": 1.1}}}, {"hop": "H moves among the metals", "saddles_on_the_way": 1, "H_moves_Å": [3.27], "film's_change": {"furthest_move": "O by 0.62 Å", "move_over_0.5_Å": "1 O", "bonds_broken": "1 In–O", "bonds_made": "1 In–O"}, "saddle": {"its_unstable_mode_moves_most": "H", "hydrogen": [{"nearest_O_Å": 2.317, "its_metals": "In at 1.98 Å (5 O), Ga at 2.03 Å (5 O)", "Bader_charge_e": -0.48}], "atoms_within_3.5_Å_of_the_moving_H_xyz": "H 0.00 0.00 0.00; In -1.92 0.36 0.28; Ga 0.87 -1.83 -0.13; O 0.21 -1.39 -1.84; O -0.94 -0.02 2.18; Ga 0.66 0.93 2.32; O -1.11 -2.32 0.34; O -1.15 2.22 -0.94; Ga 0.99 0.19 -2.50; O 1.04 -1.94 1.81; O 1.85 1.58 -1.62; O 2.71 -1.16 -0.40; O 0.34 2.59 1.57; In 0.77 2.93 -0.47; Ga -0.78 -1.88 2.34; O 2.51 0.93 1.63; O -2.86 -0.03 -1.72; In -1.89 -1.85 -2.04", "imaginary_wavenumber_cm⁻¹": 110}, "end": {"hydrogen_is": "H on metal", "hydrogen": [{"nearest_O_Å": 2.077, "its_metals": "In at 1.71 Å (5 O), In at 1.92 Å (5 O)", "Bader_charge_e": -0.34}]}, "end_over_the_start_eV": {"r²SCAN": -0.03, "HSE06": -0.13, "DD-PBE0": -0.16, "HISS": -0.24, "HSE06, relaxed": -0.12}, "barrier_eV": {"r²SCAN": 0.52, "HSE06": 0.53, "DD-PBE0": 0.55, "HISS": 0.63, "HSE06, relaxed": 0.54}, "barrier's_range_across_methods": {"eV": 0.11, "percent_of_their_mean": 20}, "zero-point_change_eV": -0.08, "rates": {"100 °C": {"prefactor_THz": 55.0, "log10_of_the_rate_per_second": {"r²SCAN": 6.8, "HSE06": 6.5, "DD-PBE0": 6.3, "HISS": 5.3, "HSE06, relaxed": 6.4}, "range_in_decades": 1.5, "H's_rate_over_D's": 1.5}, "250 °C": {"prefactor_THz": 34.0, "log10_of_the_rate_per_second": {"r²SCAN": 8.6, "HSE06": 8.4, "DD-PBE0": 8.2, "HISS": 7.5, "HSE06, relaxed": 8.3}, "range_in_decades": 1.1, "H's_rate_over_D's": 1.3}, "400 °C": {"prefactor_THz": 27.0, "log10_of_the_rate_per_second": {"r²SCAN": 9.6, "HSE06": 9.4, "DD-PBE0": 9.3, "HISS": 8.7, "HSE06, relaxed": 9.4}, "range_in_decades": 0.8, "H's_rate_over_D's": 1.2}}}]}], "note_on_the_runs": "A run of rough relaxations has up to four, with the time of all and the steps of the longest.", "run_times": ["rough r²SCAN relaxations of a search, in our DFT code, 10 runs (181 atoms): 109 to 673 s each on 8 vCPUs (AMD EPYC).", "rough r²SCAN bands, with their saddles and descents, in our DFT code, 44 runs (181 atoms): 129 to 2,070 s each on 8 vCPUs (AMD EPYC, Intel Xeon).", "r²SCAN saddle search and single point, in our DFT code, 6 runs (181 atoms): 215 to 738 s each on 8 vCPUs (AMD EPYC, Intel Xeon).", "single points in HSE06, DD-PBE0, HISS, with the search for lower states, in our DFT code, 9 runs (181 atoms): 702 to 2,183 s each on 16 vCPUs (AMD EPYC, Intel Xeon).", "HSE06 saddle search and single point, in our DFT code, 5 runs (181 atoms): 637 to 918 s each on 16 vCPUs (AMD EPYC).", "r²SCAN relaxation and single point, in our DFT code, 5 runs (181 atoms): 214 to 591 s each on 8 vCPUs (AMD EPYC, Intel Xeon).", "HSE06 relaxation and single point, in our DFT code, 5 runs (181 atoms): 387 to 1,209 s each on 16 vCPUs (AMD EPYC, Intel Xeon).", "the whole cell's rough r²SCAN force constants, by finite differences, in our DFT code, 7 runs (181 atoms): 12,905 to 24,413 s each on 4 vCPUs (AMD EPYC, Intel Xeon).", "single points in HSE06, DD-PBE0, HISS, with the search for lower states, in our DFT code (181 atoms): 45 s on one H100."]}